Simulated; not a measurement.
{"formula": "ThPuS4", "space_group": "P4/mmm", "property": "Bader charges", "method": {"name": "r²SCAN, with Bader's analysis of the density", "program": "our DFT code", "known_error": "In our tests on over 100 crystals, our DFT code's and VASP's mean charges of an element differed by 0.01 e in the median, and by about 0.3 e at most, in perchlorates, where our DFT code's match a calculation with all the electrons."}, "notes": ["A Bader charge is not an oxidation state: in a salt it's usually smaller, and in an alloy it also counts how the atoms share the space.", "Our own script averages the atoms' charges, and gives any maximum of the density on a bond between two like atoms of a non-metal or metalloid to those atoms.", "The values leave out spin–orbit coupling.", "The remaining notes are on the crystal's structure and ground state.", "A partly filled 5f shell has several states in r²SCAN, and a calculation can end in one that is up to 0.1 eV per atom above the lowest, with another gap and another ranking of the magnetic orders.", "r²SCAN puts the filled 5f levels of plutonium too high and the empty ones too low, so the real gap may be much wider than r²SCAN's.", "r²SCAN can choose the wrong magnetic order, or give one to a crystal that really has none."], "caution": "The crystal's structure or ground state is in some doubt; see the notes after the results.", "structure": {"cell": {"a": 4.675, "c": 6.543}, "sites": [["Th", "1a", 0, 0, 0], ["Pu", "1d", 0.5, 0.5, 0.5], ["S", "4i", 0, 0.5, 0.2568]], "relaxed_in": "r²SCAN", "starting_structure": "a calculated one from the Alexandria database"}, "values": {"mean_charges_e": {"Th": 2.4, "Pu": 2.01, "S": -1.1}, "mean_basin_volumes_Å3": {"Th": 20.1, "Pu": 18.7, "S": 26.0}}, "ground_state": {"method": "r²SCAN", "program": "our DFT code", "energy_above_hull_meV_per_atom": 28, "magnetic_order": "antiferromagnetic"}, "notes_on_the_results": {"notes": ["The remaining notes are on the crystal's structure and ground state.", "The ground state's moments on plutonium are the spins alone, without the orbital moments that spin–orbit coupling brings. The real moments on plutonium, and their order, may be quite different, or they may vanish.", "A distortion to a lower symmetry strains the crystal by up to 0.8%, which is averaged out in the structure that is given."]}, "run_times": {"this_property": ["Our DFT code, r²SCAN single point with Bader charges (12 atoms, 384 k-points, spin-polarised): 88 s on 16 vCPUs (Intel Xeon)."]}}